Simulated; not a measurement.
{"formula": "Sr2Au5Ga3", "space_group": "Ibam", "property": "Bader charges", "method": {"name": "r²SCAN, with Bader's analysis of the density", "program": "our DFT code", "known_error": "In our tests on over 100 crystals, our DFT code's and VASP's mean charges of an element differed by 0.01 e in the median, and by about 0.3 e at most, in perchlorates, where our DFT code's match a calculation with all the electrons."}, "notes": ["Sites are numbered by element in the order of the structure's list, and are given only where an element's atoms differ by 0.05 e or more.", "A Bader charge is not an oxidation state: in a salt it's usually smaller, and in an alloy it also counts how the atoms share the space.", "Our own script averages the atoms' charges, and gives any maximum of the density on a bond between two like atoms of a non-metal or metalloid to those atoms.", "Electrons between the atoms, as in an electride, count as an atom's unless the density has a maximum there.", "The values leave out spin–orbit coupling."], "structure": {"cell": {"a": 10.624, "b": 12.693, "c": 6.426}, "sites": [["Sr", "8j", 0.2345, 0.1338, 0], ["Au", "4a", 0, 0, 0.25], ["Au", "8g", 0, 0.2673, 0.25], ["Au", "8j", 0.1572, 0.3997, 0], ["Ga", "4b", 0.5, 0, 0.25], ["Ga", "8j", 0.1081, 0.8654, 0]], "relaxed_in": "r²SCAN", "starting_structure": "a calculated one from the Alexandria database"}, "values": {"mean_charges_e": {"Sr": 1.47, "Au": -0.84, "Ga": 0.43}, "charges_of_unlike_sites_e": {"Au1": -0.89, "Au2": -0.71, "Au3": -0.95}, "mean_basin_volumes_Å3": {"Sr": 18.7, "Au": 26.2, "Ga": 16.1}}, "ground_state": {"method": "r²SCAN", "program": "our DFT code", "energy_above_hull_meV_per_atom": 7, "magnetic_order": "none"}, "run_times": {"this_property": ["Our DFT code, r²SCAN single point with Bader charges (20 atoms, 256 k-points): 23 s on 16 vCPUs (AMD EPYC)."]}}